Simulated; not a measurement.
{"series": "Core levels after adsorption of the hydrides of Si, P, S and Cl on bare Mo(110)", "what_changes": "the element", "about": "These values are gathered from the members' own records, and the series may have further members that aren't given here. A pair of members is compared in the methods that have both. The methods disagree on it if two put it in opposite orders, each by more than any stated margin, and it's otherwise too close to tell if one is within that margin. Signs are counted likewise. A percentage is null where the mean size is within the margin. Agreement between methods doesn't show that they're right.", "quantities": [{"quantity": "shift of the named atom's line from the free molecule's, in eV", "methods_and_checks": ["Plane-wave PAW DFT in VASP 6.6.1, as the difference of total energies with and without a core hole, corrected on a surface for the hole's periodic images. Each functional takes the same structure, which r²SCAN+rVV10 in our DFT code relaxed, mostly from a learned potential's proposal. Each element's binding energies are tied to one measured line, so the functionals' agreement on their size shows little, and it's their changes between members that test them. The runs have a frozen core, and on our test molecules r²SCAN's 2p shifts of Al, Si, P and S were on average 6 to 7% larger than all-electron PySCF's, by up to 0.6 eV, and some metals' were off by as large a share or more. A small shift whose initial- and final-state parts nearly cancel can be off by a larger one. A member with unlike atoms of an element gives the sort that its note names. Unless the quantity names an element, that atom can be of another element from one member to the next, as the one that binds comes first. Outside metals each face has its own zero, its vacuum level, so a change of binding energy between faces includes that of their potentials, and spectra wouldn't show it as it stands. Members can differ in their site and coverage, and their own records have the known errors."], "members": [{"member": "SiH4", "note": "2p3/2 of Si in SiH4, bonded to 4 H, and to 3 Mo of the surface; counted from free SiH4's Si bonded to 4 H; its own record has a doubt; its sort is unchecked against measurements", "r²SCAN": -2.38, "RPBE": -2.53, "PBEsol": -2.22}, {"member": "H2S", "note": "2p3/2 of S in H2S, bonded to 2 H, and to 2 Mo of the surface; counted from free H2S's S bonded to 2 H", "r²SCAN": -1.33, "RPBE": -1.58, "PBEsol": -1.28}, {"member": "HCl", "note": "2p3/2 of Cl in HCl, bonded to H, and to Mo of the surface; counted from free HCl's Cl bonded to H", "r²SCAN": -2.0, "RPBE": -2.25, "PBEsol": -1.99}], "agreement": {"margin": 0.1, "all methods": {"on_each_member's_sign": {"agree": 3, "disagree": 0}, "on_each_pair's_order": {"agree": 3, "disagree": 0}}, "RPBE against r²SCAN": {"on_each_member's_sign": {"agree": 3, "disagree": 0}, "on_each_pair's_order": {"agree": 3, "disagree": 0}, "mean_difference": -0.217, "mean_absolute_difference_as_percent_of_the_mean_size": 11.4, "mean_absolute_difference_in_changes_between_members_as_percent_of_their_mean_size": 9.5}, "PBEsol against r²SCAN": {"on_each_member's_sign": {"agree": 3, "disagree": 0}, "on_each_pair's_order": {"agree": 3, "disagree": 0}, "mean_difference": 0.0733, "mean_absolute_difference_as_percent_of_the_mean_size": 3.9, "mean_absolute_difference_in_changes_between_members_as_percent_of_their_mean_size": 14.3}}}, {"quantity": "shift from the substrate's own line, of a surface atom that the species has changed, in eV", "methods_and_checks": ["Plane-wave PAW DFT in VASP 6.6.1, as the difference of total energies with and without a core hole, corrected on a surface for the hole's periodic images. Each functional takes the same structure, which r²SCAN+rVV10 in our DFT code relaxed, mostly from a learned potential's proposal. Each element's binding energies are tied to one measured line, so the functionals' agreement on their size shows little, and it's their changes between members that test them. The runs have a frozen core, and on our test molecules r²SCAN's 2p shifts of Al, Si, P and S were on average 6 to 7% larger than all-electron PySCF's, by up to 0.6 eV, and some metals' were off by as large a share or more. A small shift whose initial- and final-state parts nearly cancel can be off by a larger one. A member with unlike atoms of an element gives the sort that its note names. Unless the quantity names an element, that atom can be of another element from one member to the next, as the one that binds comes first. Outside metals each face has its own zero, its vacuum level, so a change of binding energy between faces includes that of their potentials, and spectra wouldn't show it as it stands. Members can differ in their site and coverage, and their own records have the known errors."], "members": [{"member": "SiH4", "note": "3d5/2 of surface Mo bonded to H and 10 Mo, and to Si of the species; its own record has a doubt; its sort is unchecked against measurements", "r²SCAN": -0.23, "RPBE": -0.23, "PBEsol": -0.25}, {"member": "H2S", "note": "3d5/2 of surface Mo bonded to 10 Mo, and to S of the species", "r²SCAN": -0.17, "RPBE": -0.19, "PBEsol": -0.19}, {"member": "HCl", "note": "3d5/2 of surface Mo bonded to 10 Mo, and to Cl of the species", "r²SCAN": -0.12, "RPBE": -0.15, "PBEsol": -0.14}], "agreement": {"margin": 0.1, "all methods": {"on_each_member's_sign": {"agree": 3, "disagree": 0}, "on_each_pair's_order": {"agree": 0, "disagree": 0, "too_close_to_tell": 3}}, "RPBE against r²SCAN": {"on_each_member's_sign": {"agree": 3, "disagree": 0}, "on_each_pair's_order": {"agree": 0, "disagree": 0, "too_close_to_tell": 3}, "mean_difference": -0.0167, "mean_absolute_difference_as_percent_of_the_mean_size": 9.6, "mean_absolute_difference_in_changes_between_members_as_percent_of_their_mean_size": null}, "PBEsol against r²SCAN": {"on_each_member's_sign": {"agree": 3, "disagree": 0}, "on_each_pair's_order": {"agree": 1, "disagree": 0, "too_close_to_tell": 2}, "mean_difference": -0.02, "mean_absolute_difference_as_percent_of_the_mean_size": 11.5, "mean_absolute_difference_in_changes_between_members_as_percent_of_their_mean_size": null}}}]}